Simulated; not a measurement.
{"formula": "Si7C", "space_group": "P-43m", "property": "a calculation that gave no result", "of": {"calculation": "a search for hops in a learned potential", "settings": {"ion": "Si", "by": "interstitial"}}, "method": {"name": "a search for hops in a learned potential, for the crystal as relaxed in r²SCAN", "program": "UPET 0.3.1, and the DFT code"}, "structure": {"cell": {"a": 5.172}, "sites": [["Si", "3c", 0, 0.5, 0.5], ["Si", "4e", 0.2249, 0.2249, 0.2249], ["C", "1a", 0, 0, 0]], "relaxed_in": "r²SCAN", "starting_structure": "an ordered model of a disordered alloy, made by putting other elements into a structure from the Materials Project or the Crystallography Open Database and relaxing it with the learned potential PET-OMat"}, "ground_state": {"method": "r²SCAN", "program": "dft", "energy_above_hull_meV_per_atom": 261, "magnetic_order": "none"}, "notes_on_the_results": {"notes": ["No barrier is given for interstitial Si, since the search in the learned potential failed to reach the saddle of a hop that may decide the barrier, and a second search, in PET-OMat, gave no sound path either. So DFT had no sound path to calculate. The search ran in the learned potential PET-MAD, in a supercell of 64 atoms that repeats every 10.3 Å, with the crystal's lattice held. The interstitial and its saddles were then relaxed again in a cell of 256 atoms (17.9 Å), whose energies are given. The interstitial is at (0.50, 0.50, 0.50), with 10 Si at 2.56 to 2.64 Å. Energies are counted from the interstitial's lowest form. The lowest hop is one in which 2 atoms move together, by 2.59 and 2.58 Å, with its saddle at 2.00 eV. Of 2 candidate hops, 1 was followed to a saddle. As the potential relaxes them, without DFT, the hops that it followed to a saddle cross the crystal in all three directions at 2.00 eV, which is at best an upper limit. That figure doesn't count as a value. Halfway along, and roughly relaxed by the potential in the smaller cell, one hop whose saddle wasn't reached lies at 1.30 eV. The search broke down there, so that is no result. Its band had its highest image at 2.10 eV when given up, which is no result either. The search was then repeated with PET-OMat as the potential. As the potential relaxes them, without DFT, the hops that it followed to a saddle cross the crystal in all three directions at 0.89 eV, which is at best an upper limit. That figure doesn't count as a value. Halfway along, and roughly relaxed by the potential in the smaller cell, one hop whose saddle wasn't reached lies at 0.48 eV (though its saddle is probably over 0.64). The search broke down there, so that is no result. Its band had its highest image at 1.03 eV when given up, which is no result either. Every barrier, place, length and energy here, but the perfect crystal's, comes from structures that the learned potential relaxed and DFT didn't. Fixed settings of the search for hops, unless a run says otherwise: BFGS relaxes the defect's forms to 0.015 eV/Å or for 150 steps, whichever comes first. A band starts with 5 to 9 images between its ends, and has springs of 1 eV/Å² and the improved tangent. FIRE moves it to 0.3 eV/Å or for 25 steps, and then, with its top image climbing and looser limits for the others, to 0.04 eV/Å or for 80 steps. A band that passes a resting place is split there. A top image that hasn't settled is then moved on its own, by BFGS. A hop is given up if its ends relax to other places, if over 0.12 eV/Å is left on its top image, or if an atom jumps over 2.2 Å between images. In a larger cell BFGS relaxes each form and saddle to 0.01 eV/Å or for 110 steps, with a saddle kept from moving along its band. Any band still running 120 minutes into the search is stopped, and so is any relaxation at 180 minutes. Within one search, any second potential only recalculates the energies, with no atom moved, and its figures aren't given here."]}, "run_times": {"this_calculation": ["The learned potential PET-MAD, relaxations and nudged elastic bands for an interstitial's hops (65 atoms, at least 1 path, minima and saddles relaxed again with 257 atoms): 68 min on 16 vCPUs (AMD EPYC).", "The learned potential PET-OMat, relaxations and nudged elastic bands for an interstitial's hops (65 atoms, at least 2 paths, minima and saddles relaxed again with 257 atoms): 7.3 min on 16 vCPUs (AMD EPYC).", "Together these used 20 vCPU-hours."]}}